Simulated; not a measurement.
{"formula": "K6PdAs2", "space_group": "R-3m", "property": "effective masses", "method": {"name": "r²SCAN+rVV10 without spin–orbit coupling or phonons, as the bare bands' conductivity masses, averaged over each edge's carriers at 300 K", "program": "The DFT code and BoltzTraP2 26.3.1"}, "notes": ["A carrier's mass is the harmonic mean over directions.", "The distance to the next band is the least at one k-point, among the states within 0.1 eV of the edge.", "Coordinates of k are in the reciprocal axes of the conventional cell."], "caution": "Some of these results are doubtful; see the notes after them.", "structure": {"cell": {"a": 5.664, "c": 30.508}, "sites": [["K", "6c", 0, 0, 0.1909], ["K", "6c", 0, 0, 0.301], ["K", "6c", 0, 0, 0.4144], ["Pd", "3a", 0, 0, 0], ["As", "6c", 0, 0, 0.0832]], "relaxed_in": "r²SCAN+rVV10", "starting_structure": "a calculated one from the Alexandria database"}, "values": {"electron_mass_mₑ": 0.25, "electron_masses_by_direction_mₑ": {"in the ab plane": 0.36, "along c": 0.15}, "electron_density_of_states_mass_mₑ": 0.26, "effective_density_of_conduction_states_at_300_K_per_cm3": 3.3e+18, "conduction_bottom_at": "Γ", "distance_to_the_next_conduction_band_eV": 2.24, "hole_mass_mₑ": 2.9, "hole_masses_by_direction_mₑ": {"in the ab plane": 2.4, "along c": 5.0}, "hole_density_of_states_mass_mₑ": 7.7, "effective_density_of_valence_states_at_300_K_per_cm3": 5.3e+20, "valence_top_at": "zone-boundary point k = (0.5, 0, 0.5)", "distance_to_the_next_valence_band_eV": 0.0}, "ground_state": {"method": "r²SCAN+rVV10", "program": "dft", "energy_above_hull_meV_per_atom": 6, "magnetic_order": "none"}, "notes_on_the_results": {"notes": ["With spin–orbit coupling the valence top is at Γ, so the holes' masses may differ from these.", "The gap of these bands, 0.11 eV, is well under HSE06's with spin–orbit coupling, 0.43, so a light band's mass is probably too light.", "The remaining notes are on the crystal's structure and ground state.", "In r²SCAN+rVV10, a gap as narrow as this crystal's is often half the real one, or less."], "on_the_method": {"known_error": "These bands' gap is far from HSE06's, which our tests don't cover, and a light band's mass can then be off by a factor of two or more."}}, "run_times": {"this_property": ["r²SCAN+rVV10 single point with band energies, 2 runs (9 atoms, 100 k-points): 23 s (bands at 32 k-points) and 24 s (bands at 41 k-points) on 4 vCPUs (Intel Xeon).", "r²SCAN+rVV10 single point with band energies, 4 runs (9 atoms, 100 k-points): from 13 s (bands at 203 k-points) to 22 s (bands at 320 k-points) on 16 vCPUs (Intel Xeon), summing to 73 s.", "BoltzTraP2, band interpolation and Boltzmann transport (9 atoms, 3 bands, 494 irreducible k-points): 13 s on 4 vCPUs (Intel Xeon).", "Together these used 23 vCPU-minutes."]}}